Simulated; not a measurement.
{"formula": "CuClF10", "space_group": "P2_1/c", "property": "Bader charges", "method": {"name": "r²SCAN+rVV10, with Bader's analysis of the density", "program": "our DFT code", "known_error": "In our tests on over 100 crystals, our DFT code's and VASP's mean charges of an element differed by 0.01 e in the median, and by about 0.3 e at most, in perchlorates, where our DFT code's match a calculation with all the electrons."}, "notes": ["Sites are numbered by element in the order of the structure's list, and are given only where an element's atoms differ by 0.05 e or more.", "A Bader charge is not an oxidation state: in a salt it's usually smaller, and in an alloy it also counts how the atoms share the space.", "Our own script averages the atoms' charges, and gives any maximum of the density on a bond between two like atoms of a non-metal or metalloid to those atoms.", "The remaining notes are on the crystal's structure and ground state.", "r²SCAN+rVV10 puts Cu's and Ag's filled d levels too high, so such a compound's gap is typically 1 to 2 eV too narrow, and can close."], "structure": {"cell": {"a": 4.31, "b": 8.787, "c": 8.095, "beta": 97.46}, "sites": [["Cu", "2a", 0, 0, 0], ["Cl", "2d", 0.5, 0, 0.5], ["F", "4e", 0.0403, 0.1652, 0.8852], ["F", "4e", 0.2348, 0.5965, 0.3748], ["F", "4e", 0.2387, 0.0458, 0.3484], ["F", "4e", 0.2927, 0.6422, 0.0416], ["F", "4e", 0.331, 0.1045, 0.6235]], "relaxed_in": "r²SCAN+rVV10", "starting_structure": "a calculated one from the Materials Project"}, "values": {"mean_charges_e": {"Cu": 1.56, "Cl": 2.67, "F": -0.42}, "charges_of_unlike_sites_e": {"F1": -0.55, "F2": -0.57, "F3": -0.35, "F4": -0.32, "F5": -0.34}, "mean_basin_volumes_Å3": {"Cu": 10.8, "Cl": 4.9, "F": 13.5}}, "ground_state": {"method": "r²SCAN+rVV10", "program": "our DFT code", "energy_above_hull_meV_per_atom": 102, "magnetic_order": "none"}, "run_times": {"this_property": ["Our DFT code, r²SCAN+rVV10 single point with Bader charges (24 atoms, 120 k-points): 22 s on 16 vCPUs (AMD EPYC)."]}}